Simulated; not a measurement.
{"material": "amorphous Al₃₁Ge₃₁Ti₃₁Si₇ oxide", "family": "optical oxide films and glasses", "design": {"base": "Ti", "second": "Si", "second_percent": 7, "third": "Ge", "third_percent": 31, "fourth": "Al", "fourth_percent": 31}, "nominal_atomic_percent": {"Al": 10.9, "Ge": 10.9, "O": 64.85, "Si": 2.46, "Ti": 10.9}, "method": "One cell of this glass, which learned potentials quenched from the melt and DFT then relaxed. One cell's values scatter about the glass's. Springs kept the hot anions from pairing. So fast a quench leaves more disorder than a real glass has, and the composition may really crystallise or unmix. VASP then calculated the cells in r²SCAN+rVV10 at one k-point, without spin. A cell counts as relaxed if no force is over 0.15 eV/Å. A learned potential proposes how the ions follow a strain or a field, and directions in which it slides are pinned. That can leave one cell's modulus a fifth too high. The moduli are Voigt's averages, an upper bound. Neighbours are counted within 1.32 times the cation's usual distance to its three nearest anions, and their means are over the cations. The mean bond length averages each kind of bond's median. The formation energy is from the elements' crystals and molecules, whose runs had their own cutoff and k-meshes, with no correction. The electrons' responses are plain r²SCAN's. The spectrum is of independent electrons on a finer mesh, with the empty bands raised by HSE06's shift. Tauc's line is fitted where α is 30,000 to 200,000 per cm, and no gap is given where it ends well below the cells' lowest transitions. The index is at 633 nm, from ε∞ in a finite field, with that spectrum's dispersion.", "check_against_measurements": {"summary": "Against measurements on dense films and bulk glasses of oxides and oxynitrides, this method's mean error, and its root-mean-square error in a change, were: density 1% low and 5% (45 cases); Young's modulus 18% low and 21% (29 cases); index 1% high and 3% (34 cases); dielectric constant κ 3% low and 37% (76 cases); Tauc gap 13% low and 23% (31 cases, and 1 with no value). Over amorphous materials of all sorts, they were 1% high and 2% for 50 bond lengths, and 1% high and 13% for 53 coordination numbers. No formation energy or thermal conductivity was compared.", "properties": {"density": {"bar": "met", "least_change_taken_as_resolved": "12%"}, "Young's modulus": {"bar": "missed, with an error in a change of 21% (23% among films), against a bar of 11% and 64% for predicting no change", "least_change_taken_as_resolved": "26%"}, "refractive index": {"bar": "missed, with an error in a change of 4.1% among films, against a bar of 3.5% and 19% for predicting no change", "least_change_taken_as_resolved": "7%"}, "dielectric constant κ": {"bar": "missed, with an error in a change of 37% (45% among films), against a bar of 15% and 90% for predicting no change", "least_change_taken_as_resolved": "57%"}, "Tauc gap": {"bar": "missed, with an error in a change of 23%, against a bar of 9% and 39% for predicting no change", "least_change_taken_as_resolved": "26%"}, "mean bond length": {"bar": "missed, with an error in a change of 2.7% among films, against a bar of 2% and 22% for predicting no change", "least_change_taken_as_resolved": "4%"}, "mean coordination number": {"bar": "missed, with an error in a change of 13% (15% among films), against a bar of 10% and 69% for predicting no change", "least_change_taken_as_resolved": "17%"}}}, "atoms_in_the_cell": {"Al": 10, "Ge": 11, "O": 65, "Si": 3, "Ti": 11}, "density_g_per_cm3": 3.751, "youngs_modulus_gpa": 98.362, "mean_coordination": 4.657, "mean_bond_length_angstrom": 1.826, "formation_energy_ev_per_atom": -2.705, "bulk_modulus_gpa": 76.33, "shear_modulus_gpa": 38.266, "failures": [], "structure_from_the_learned_potential": {"cubic_cell_side_angstrom": 10.64, "positions_angstrom": {"Al": [[4.966, 4.971, 7.148], [5.849, 7.942, 4.75], [1.552, 2.518, 5.334], [2.802, 3.906, 8.154], [5.42, 3.445, 1.191], [0.674, 0.511, 1.416], [8.265, 0.899, 0.74], [10.352, 8.433, 2.89], [0.821, 3.828, 2.509], [0.469, 5.303, 10.105]], "Ge": [[1.286, 1.389, 8.77], [5.545, 6.344, 10.351], [8.455, 6.72, 4.339], [6.194, 9.572, 10.274], [4.708, 2.17, 5.502], [10.198, 7.591, 7.943], [2.374, 6.682, 3.27], [7.955, 0.079, 8.299], [5.855, 4.823, 4.055], [2.812, 4.428, 0.716], [4.968, 8.147, 1.998]], "O": [[5.951, 1.347, 4.65], [9.753, 5.923, 5.145], [2.045, 3.122, 6.826], [1.175, 0.51, 10.325], [3.27, 5.519, 7.33], [0.192, 9.182, 1.301], [4.151, 6.995, 9.542], [0.505, 6.702, 0.505], [6.66, 5.418, 9.426], [7.121, 10.125, 0.991], [0.755, 6.383, 8.461], [1.971, 8.509, 10.014], [0.837, 3.795, 4.346], [7.944, 3.074, 8.47], [1.038, 4.031, 0.721], [9.426, 4.949, 9.862], [6.068, 7.045, 1.239], [2.716, 2.382, 9.153], [2.359, 9.572, 5.177], [5.302, 3.623, 2.987], [7.171, 1.707, 2.086], [10.555, 2.464, 8.625], [4.759, 8.675, 5.829], [8.807, 2.679, 0.524], [9.782, 4.399, 2.587], [0.335, 1.215, 5.214], [10.539, 9.768, 4.041], [7.632, 5.032, 4.08], [7.816, 9.204, 7.488], [3.547, 2.856, 1.269], [2.401, 5.024, 2.513], [5.334, 6.459, 3.918], [4.607, 3.702, 8.293], [8.724, 1.086, 7.087], [4.67, 9.254, 0.578], [3.171, 2.053, 4.532], [10.558, 8.601, 6.587], [5.753, 9.015, 3.295], [8.817, 2.554, 3.953], [4.679, 0.734, 2.465], [9.627, 0.678, 1.954], [3.769, 0.211, 9.486], [6.233, 0.169, 8.961], [5.675, 2.437, 10.354], [7.983, 10.518, 4.036], [1.198, 2.021, 2.416], [4.745, 1.48, 7.068], [4.535, 4.968, 0.572], [2.673, 8.128, 7.295], [8.771, 7.677, 2.962], [6.513, 8.036, 9.458], [2.303, 4.977, 9.627], [9.579, 3.507, 6.418], [5.212, 3.992, 5.6], [1.305, 0.224, 7.491], [0.762, 7.145, 3.275], [2.398, 10.606, 1.767], [3.311, 7.666, 2.148], [7.055, 4.31, 1.193], [7.442, 7.674, 5.405], [5.931, 6.355, 6.958], [8.794, 0.371, 9.772], [10.038, 8.509, 9.446], [2.938, 6.953, 4.904], [8.744, 6.647, 7.733]], "Si": [[9.239, 2.544, 7.66], [3.205, 8.318, 5.779], [0.456, 8.207, 0.005]], "Ti": [[4.709, 1.83, 8.94], [2.87, 9.979, 0.024], [6.404, 0.412, 3.166], [2.688, 6.826, 8.508], [7.935, 4.101, 9.991], [7.185, 7.482, 7.647], [8.315, 3.355, 2.161], [3.146, 1.549, 2.567], [0.777, 10.076, 5.879], [9.495, 0.746, 3.863], [9.667, 4.134, 4.737]]}}, "structure_relaxed_by_dft": {"cubic_cell_side_angstrom": 10.638, "positions_angstrom": {"Al": [[4.988, 4.96, 7.15], [5.854, 7.954, 4.774], [1.556, 2.52, 5.337], [2.817, 3.906, 8.152], [5.399, 3.451, 1.182], [0.681, 0.504, 1.431], [8.267, 0.908, 0.757], [10.336, 8.44, 2.879], [0.811, 3.83, 2.506], [0.467, 5.301, 10.093]], "Ge": [[1.292, 1.387, 8.787], [5.548, 6.345, 10.353], [8.451, 6.72, 4.32], [6.2, 9.569, 10.296], [4.715, 2.154, 5.49], [10.193, 7.579, 7.917], [2.366, 6.691, 3.273], [7.981, 0.046, 8.32], [5.841, 4.83, 4.054], [2.801, 4.435, 0.716], [4.966, 8.122, 2.015]], "O": [[5.951, 1.333, 4.622], [9.752, 5.923, 5.136], [2.043, 3.132, 6.827], [1.189, 0.517, 10.342], [3.295, 5.522, 7.336], [0.186, 9.188, 1.295], [4.148, 7.01, 9.55], [0.515, 6.704, 0.491], [6.656, 5.417, 9.4], [7.116, 10.136, 1.029], [0.759, 6.373, 8.439], [1.974, 8.522, 10.015], [0.832, 3.787, 4.343], [7.928, 3.046, 8.477], [1.023, 4.041, 0.721], [9.425, 4.948, 9.84], [6.081, 7.032, 1.255], [2.732, 2.381, 9.154], [2.358, 9.601, 5.179], [5.294, 3.628, 2.976], [7.179, 1.717, 2.088], [10.56, 2.475, 8.647], [4.762, 8.696, 5.847], [8.797, 2.693, 0.524], [9.767, 4.405, 2.592], [0.344, 1.218, 5.223], [10.538, 9.782, 4.022], [7.623, 5.026, 4.079], [7.822, 9.181, 7.485], [3.532, 2.859, 1.266], [2.393, 5.031, 2.518], [5.335, 6.48, 3.911], [4.623, 3.69, 8.292], [8.775, 1.053, 7.116], [4.675, 9.246, 0.593], [3.165, 2.052, 4.522], [10.546, 8.589, 6.557], [5.731, 9.02, 3.31], [8.824, 2.56, 3.95], [4.697, 0.764, 2.404], [9.63, 0.693, 1.959], [3.778, 0.204, 9.473], [6.247, 0.166, 8.974], [5.661, 2.42, 10.368], [7.975, 10.509, 4.015], [1.205, 2.026, 2.409], [4.71, 1.459, 7.059], [4.529, 4.973, 0.563], [2.67, 8.143, 7.308], [8.761, 7.671, 2.928], [6.523, 8.024, 9.485], [2.303, 4.973, 9.617], [9.57, 3.495, 6.427], [5.216, 3.985, 5.597], [1.309, 0.215, 7.509], [0.753, 7.163, 3.283], [2.402, 10.594, 1.785], [3.298, 7.657, 2.124], [7.041, 4.32, 1.172], [7.456, 7.678, 5.395], [5.929, 6.36, 6.938], [8.804, 0.355, 9.802], [10.045, 8.51, 9.422], [2.935, 6.982, 4.907], [8.733, 6.628, 7.741]], "Si": [[9.243, 2.534, 7.677], [3.204, 8.345, 5.79], [0.456, 8.213, 10.633]], "Ti": [[4.714, 1.818, 8.935], [2.887, 9.979, 0.033], [6.397, 0.388, 3.127], [2.692, 6.823, 8.505], [7.932, 4.103, 9.983], [7.171, 7.465, 7.678], [8.297, 3.37, 2.164], [3.145, 1.551, 2.566], [0.774, 10.085, 5.894], [9.485, 0.742, 3.868], [9.667, 4.131, 4.748]]}}, "run_times": ["melt and quench on the learned potential PET-MAD-S 1.6 (with VASP's single points, to correct its pressure), 6 runs (97 to 102 atoms): 6,772 to 9,875 s each on 4 vCPUs (AMD EPYC).", "r²SCAN+rVV10 relaxation in VASP, 6 runs (97 to 102 atoms): 648 to 1,416 s each on 16 vCPUs (AMD EPYC).", "r²SCAN response to a field in VASP, 4 runs (97 to 102 atoms): 1,220 to 1,707 s each on 16 vCPUs (AMD EPYC, Intel Xeon).", "r²SCAN response to a field in VASP (again, by damped steps, as the Born charges had missed their sum rule) (97 atoms): 2,744 s on 16 vCPUs (AMD EPYC).", "r²SCAN+rVV10 force constants in VASP, 4 runs (97 to 102 atoms): 844 to 1,589 s each on 16 vCPUs (AMD EPYC, Intel Xeon).", "r²SCAN+rVV10 elastic constants in VASP, 6 runs (97 to 102 atoms): 1,423 to 2,000 s each on 16 vCPUs (AMD EPYC, Intel Xeon).", "HSE06 levels in VASP, 4 runs (97 to 102 atoms): 228 to 266 s each on 16 vCPUs (AMD EPYC, Intel Xeon).", "r²SCAN optical spectrum in VASP, 4 runs (97 to 102 atoms): 662 to 1,102 s each on 16 vCPUs (AMD EPYC)."]}